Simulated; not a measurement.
{"formula": "Bi3GaO6", "space_group": "P2_1/c", "property": "refractive index and optical absorption", "method": {"name": "r²SCAN by independent particles, moved to HSE06's gap, without excitons, local fields, phonons or spin–orbit coupling", "program": "dft", "known_error": "In our tests on 54 crystals with direct gaps over 1.2 eV, it missed the refractive index measured below the gap by 3% on average, while Abbe numbers were about a quarter too high, and absorption near the edge was often only half the measured."}, "notes": ["If p, d or f levels of Bi form a band edge, spin–orbit coupling mixes them, which can brighten a weak or forbidden transition, though not one that parity forbids, and can shrink the spread between polarisations.", "The onsets share the error of HSE06's gap. In our tests on 56 compounds of Tl, Pb or Bi, HSE06 without spin–orbit coupling missed the measured gap by 0.5 eV on average, and was usually too wide.", "Coordinates of k are in the reciprocal axes of the conventional cell.", "The remaining notes are on the crystal's structure and ground state.", "With spin–orbit coupling a gap in r²SCAN is usually too narrow, so it needn't be nearer the real one than the gap without."], "caution": "Some of these results are doubtful; see the notes after them.", "structure": {"cell": {"a": 5.528, "b": 6.167, "c": 9.735, "beta": 123.3}, "sites": [["Bi", "2a", 0, 0, 0], ["Bi", "4e", 0.224, 0.038, 0.7351], ["Ga", "2d", 0.5, 0, 0.5], ["O", "4e", 0.1436, 0.157, 0.4604], ["O", "4e", 0.2692, 0.7195, 0.4229], ["O", "4e", 0.4046, 0.0608, 0.2731]], "relaxed_in": "r²SCAN", "starting_structure": "a calculated one from the Alexandria database"}, "values": {"refractive_index_at_long_wavelengths": 2.51, "electronic_permittivity": 6.32, "refractive_index_at_589_nm": 2.66, "refractive_index_at_589_nm_by_polarisation": {"at 50° from c": 2.64, "along b": 2.66, "at 16° from a": 2.67}, "birefringence_at_long_wavelengths": 0.027, "birefringence_at_589_nm": 0.033, "abbe_number": 13, "onset_of_direct_absorption_at_1_per_μm_eV": 3.21, "onset_above_band_gap_eV": 0.07, "onset_of_direct_absorption_at_10_per_μm_eV": 3.52, "direct_absorption_at_589_nm_per_μm": 0, "efficiency_of_an_ideal_solar_cell_0.5_μm_thick_by_direct_absorption_percent": 2.7}, "ground_state": {"method": "r²SCAN", "program": "dft", "energy_above_hull_meV_per_atom": 116, "magnetic_order": "none"}, "notes_on_the_results": {"notes": ["Every transition is moved up by 0.58 eV, which makes the least direct gap 3.15 eV, as in HSE06. That is also its band gap, to within 0.02 eV.", "The transition across r²SCAN's least direct gap, at a point near k = (0.47, 0.39, −0.01), is weak: its Kane energy 2|p|²/m is 0.05 eV, as a mean over polarisations. The first transition at that point whose mean Kane energy is 1 eV or more lies 0.75 eV higher.", "Some polarisation reaches 1 per μm at 3.19 eV, and at 3.31 eV all of them do, a spread of 0.13 eV. The first polarisation lies at 20° from c and the last nearly perpendicular to the bc plane, 75° apart.", "Up to 10 eV, the mean ε₂, smoothed, has a peak of 9.3 at 6.0 eV.", "Sunlight (AM1.5G) offers 1.2 mA/cm² above the band gap of 3.14 eV, of which a film 500 nm thick on a mirror, with no reflection at its front, absorbs 1.0. With only the radiative loss of a perfect absorber with that gap, a film's efficiency would be 2.7%.", "Spin–orbit coupling, which is left out, narrows the least direct gap by 0.29 eV, and may move the onsets by as much. A solar cell's efficiency could be far from this one.", "The remaining notes are on the crystal's structure and ground state.", "Another structure of this formula, one from Alexandria in space group Cmc2_1, lies 58 meV per atom below the crystal.", "Without spin–orbit coupling, a wide gap in r²SCAN of an oxide of Bi is typically within about 10% of the measured edge of absorption."]}, "run_times": {"this_property": ["HSE06 single point with band energies (20 atoms, 36 k-points, bands at 12 k-points): 54 s on 16 vCPUs (AMD EPYC).", "r²SCAN single point with independent-particle optics, 2 runs (20 atoms, 60 k-points): 29 s (1 k-point for the optics, 32 empty bands) and 8.9 min (60 empty bands) on 4 vCPUs (AMD EPYC).", "Together these used 52 vCPU-minutes."]}}